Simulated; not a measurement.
{"material": "amorphous SiO₂/largely crystalline HfO₂ with an oxide layer of 75% Na and 25% Ta", "family": "dipole layers between amorphous silica and largely crystalline hafnia", "design": {"dopant": "Na", "codopant": "Ta", "share": 25}, "added_cations_1e14_per_cm2": {"Na": 5.44, "Ta": 1.81}, "method": "Learned potentials made this structure. NEP89 quenched the two films, and PET-MAD relaxed them, and then, with every mass set to 25 u, melted the middle of the stack at 5000 K, held it at 3200 K for 4.5 ps, cooled it to 1400 K in 9 ps and then to 100 K, and relaxed it. r²SCAN at 500 eV (PAW, Γ point, dipole correction) then relaxed it for up to 12 steps, towards 0.12 eV/Å. Atoms tagged 0 stayed where the potentials put them, and those tagged 2 moved as one body. The undoped stacks' and crystalline oxides' values were calculated beforehand in the DFT code, with the same PAW files. A threshold shift is the vacuum step of a blank, which is the same stack with a layer of HfO₂, less this stack's.", "check_against_measurements": "This method missed its check: for six elements, differences between mean shifts were 0.32 V off, where 0.25 was allowed and predicting no change gives 0.44. That supports a large change's direction, and not its size. The other quantities are unchecked. No measured shift was compared for Na.", "limits": "There is no silicon channel, gate metal or fixed charge, and the layer was put at the interface by hand. The potentials have no explicit long-range electrostatics. PET-MAD's energies favour large dipoles more than r²SCAN's do, so it probably exaggerates differences between layers. The slab's free faces can set its gap. The melt's height is fixed by an assumed volume for each oxide, which the added thickness mostly repeats.", "note": "This is one small glass. Its step scatters from glass to glass by 0.6 to 1.2 V, depending on the layer, so only the mean of many is a prediction. A state's shares are as the DFT code divides it among the atoms, and another division would give other shares.", "zero_of_the_shifts": "The blank only adds HfO₂ to HfO₂, which should shift nothing, yet its vacuum step lies 0.26 ± 0.05 V from that of the stack with no layer, for an unknown cause. So the zero of these shifts is unsure by about that much, and those from the blank were mostly more negative than the measured ones.", "threshold_shift_of_all_cells_V": {"mean": -1.334, "standard_error": 0.088, "cells": 127, "mean_from_the_stack_with_no_layer": -1.066}, "r2SCAN": {"vacuum_step_hafnia_less_silica_eV": 0.552, "slab_gap_eV": 3.529, "highest_filled_state_shares": {"O": 0.94, "Si": 0.0, "Hf": 0.05, "Ta": 0.0, "Na": 0.0}, "lowest_empty_state_shares": {"O": 0.69, "Si": 0.23, "Hf": 0.0, "Ta": 0.0, "Na": 0.08}, "threshold_shift_V": -1.723, "largest_force_left_eV_per_angstrom": 0.092, "dopants": {"Na": {"effective_coordination_number": 3.57, "oxygen_bond_angstrom": 2.369, "share_of_its_oxygens_on_Si": 0.47, "share_of_its_oxygens_on_Hf": 0.47}, "Ta": {"effective_coordination_number": 5.13, "oxygen_bond_angstrom": 1.95, "share_of_its_oxygens_on_Si": 0.0, "share_of_its_oxygens_on_Hf": 0.91}}, "Si_O_Si_bridges": 46, "oxygens_on_one_Si": 4, "O_O_bonds": 0}, "structure_from_the_learned_potentials": {"cell_angstrom": [10.5, 10.5, 28.0], "elements": "O O O O O Si Si O O O O O O O Si O O Si O O O Si Si Si Si O O Si O O O Si O Si O O O O O O O Si O O O Si O Si O O Si Si O O Si O Si O O Si Si O O O Si O Si O O Si O Si Hf Hf Hf Hf Hf O O O O Hf O O Hf O Hf Hf Hf O O O O Hf O Hf O O O O O O O O O O O O O O O Hf Hf O Hf O Hf O O O Hf O Hf O O O O Hf O Hf O Hf Hf Hf O O O O O O O O O Hf O O Ta O Na O Na Na Ta Na O Na O O O Na", "tags": "1110111100111110000111101000101100000110110110000100000100101100011000012121212121222121221112221112222122112112122122121111221111112122122122111111111111111111", "positions_angstrom": [[5.474, 10.31, 10.648], [2.284, 7.852, 10.287], [2.092, 4.42, 9.756], [6.349, 4.383, 5.486], [6.875, 9.144, 8.735], [3.092, 7.324, 11.633], [1.782, 4.532, 11.386], [4.592, 6.957, 11.077], [3.03, 7.819, 5.838], [0.044, 4.913, 8.216], [10.47, 0.54, 9.444], [8.041, 3.473, 11.929], [7.988, 0.422, 10.46], [6.769, 5.518, 11.34], [4.102, 0.658, 10.638], [4.617, 9.996, 6.006], [5.6, 1.878, 5.492], [1.66, 4.864, 8.273], [2.139, 3.711, 7.24], [2.254, 5.946, 11.95], [6.94, 8.258, 11.176], [6.651, 3.894, 11.233], [2.479, 8.968, 9.162], [7.954, 4.515, 5.75], [6.14, 6.864, 10.714], [3.749, 8.804, 8.187], [10.024, 2.492, 7.172], [2.183, 3.877, 5.619], [6.468, 3.191, 9.73], [4.959, 3.397, 7.565], [0.54, 6.285, 14.905], [9.604, 3.3, 12.357], [3.728, 3.622, 5.19], [8.817, 10.15, 5.886], [9.662, 0.844, 5.154], [1.021, 2.878, 5.024], [1.15, 9.013, 8.185], [5.352, 3.411, 12.032], [6.352, 6.603, 9.125], [2.187, 6.271, 7.677], [0.187, 4.303, 11.625], [4.021, 2.772, 12.723], [5.723, 0.973, 7.965], [9.505, 8.612, 9.726], [2.817, 10.372, 9.996], [6.803, 7.678, 8.037], [1.872, 5.429, 5.211], [10.202, 9.527, 8.669], [5.679, 7.827, 6.868], [3.92, 1.197, 12.161], [5.149, 3.364, 5.938], [10.038, 2.383, 5.544], [9.385, 9.998, 7.387], [8.171, 4.303, 7.366], [5.798, 0.552, 6.383], [4.149, 1.99, 9.678], [9.48, 3.697, 8.114], [8.848, 3.365, 5.004], [9.898, 1.79, 11.742], [4.233, 8.568, 6.673], [6.944, 9.661, 10.252], [9.18, 2.831, 9.471], [7.244, 10.468, 6.003], [8.555, 5.945, 5.234], [9.135, 7.288, 5.953], [2.645, 3.375, 12.081], [5.425, 2.406, 8.75], [8.223, 7.359, 7.312], [0.26, 7.228, 6.13], [1.817, 6.752, 6.166], [8.934, 8.699, 5.151], [9.332, 1.367, 10.261], [0.974, 1.323, 22.56], [7.617, 6.685, 17.666], [3.568, 3.073, 21.475], [10.424, 8.334, 18.881], [8.817, 6.573, 21.452], [3.691, 3.17, 19.333], [2.452, 4.822, 21.18], [6.272, 6.558, 19.219], [7.697, 4.824, 21.167], [5.248, 4.287, 15.485], [4.939, 3.077, 22.948], [7.381, 10.067, 22.985], [6.233, 1.321, 22.571], [8.878, 4.664, 17.382], [3.569, 6.575, 21.472], [7.673, 2.801, 17.497], [8.815, 10.073, 21.451], [2.126, 3.071, 22.996], [1.141, 9.9, 18.535], [0.894, 4.25, 16.857], [6.25, 0.976, 17.411], [6.234, 4.823, 22.568], [10.184, 3.073, 22.927], [0.978, 4.82, 22.562], [1.191, 1.535, 17.028], [7.031, 3.269, 15.682], [6.174, 5.294, 17.141], [4.978, 1.329, 20.99], [4.979, 8.323, 20.988], [7.382, 6.573, 22.983], [2.124, 6.573, 22.989], [4.338, 10.08, 19.402], [7.698, 8.322, 21.164], [10.226, 1.326, 20.97], [3.783, 4.229, 17.042], [8.57, 6.387, 15.564], [10.226, 8.327, 20.972], [9.042, 2.949, 19.29], [3.502, 1.422, 17.556], [6.235, 8.32, 22.567], [5.02, 4.911, 18.81], [7.382, 3.074, 22.985], [0.978, 8.324, 22.56], [6.222, 3.16, 18.891], [3.567, 10.076, 21.471], [4.938, 10.076, 22.943], [6.435, 9.632, 14.729], [2.123, 10.074, 22.992], [2.362, 10.188, 16.784], [8.927, 6.544, 19.287], [4.963, 1.483, 18.909], [6.392, 8.362, 17.434], [10.185, 6.574, 22.926], [4.938, 6.575, 22.948], [4.161, 2.971, 14.284], [4.883, 8.126, 18.88], [3.736, 6.508, 19.295], [10.378, 4.85, 18.826], [9.024, 1.409, 17.154], [9.884, 4.771, 15.524], [8.815, 3.074, 21.452], [10.247, 1.202, 18.719], [2.45, 1.325, 21.177], [10.226, 4.821, 20.974], [3.752, 10.454, 15.391], [2.453, 8.327, 21.179], [4.976, 4.828, 20.989], [1.119, 3.119, 19.13], [10.182, 10.079, 22.925], [7.697, 1.322, 21.174], [9.18, 10.068, 19.367], [5.471, 9.921, 16.309], [9.336, 8.742, 14.02], [3.09, 8.276, 12.862], [2.302, 3.013, 17.661], [3.804, 8.75, 17.244], [3.03, 7.118, 14.86], [9.755, 3.516, 13.947], [6.842, 7.405, 14.206], [8.406, 0.368, 15.001], [10.07, 7.869, 15.413], [1.845, 1.798, 8.857], [1.091, 8.944, 15.818], [4.507, 9.863, 13.39], [9.265, 8.19, 17.19], [5.144, 5.893, 14.546], [0.858, 6.562, 18.617], [9.95, 8.318, 11.829]]}, "structure_after_r2SCAN": {"cell_angstrom": [10.5, 10.5, 28.0], "elements": "O O O O O Si Si O O O O O O O Si O O Si O O O Si Si Si Si O O Si O O O Si O Si O O O O O O O Si O O O Si O Si O O Si Si O O Si O Si O O Si Si O O O Si O Si O O Si O Si Hf Hf Hf Hf Hf O O O O Hf O O Hf O Hf Hf Hf O O O O Hf O Hf O O O O O O O O O O O O O O O Hf Hf O Hf O Hf O O O Hf O Hf O O O O Hf O Hf O Hf Hf Hf O O O O O O O O O Hf O O Ta O Na O Na Na Ta Na O Na O O O Na", "tags": "1110111100111110000111101000101100000110110110000100000100101100011000012121212121222121221112221112222122112112122122121111221111112122122122111111111111111111", "positions_angstrom": [[5.435, 10.27, 10.598], [2.267, 7.777, 10.237], [2.057, 4.374, 9.749], [6.349, 4.383, 5.486], [6.868, 9.14, 8.712], [3.065, 7.232, 11.585], [1.717, 4.459, 11.381], [4.541, 6.843, 10.98], [3.03, 7.819, 5.838], [0.044, 4.913, 8.216], [10.451, 0.538, 9.404], [7.986, 3.396, 11.93], [7.942, 0.398, 10.406], [6.713, 5.454, 11.332], [4.062, 0.605, 10.597], [4.617, 9.996, 6.006], [5.6, 1.878, 5.492], [1.66, 4.864, 8.273], [2.139, 3.711, 7.24], [2.188, 5.884, 11.912], [6.878, 8.211, 11.131], [6.587, 3.829, 11.264], [2.466, 8.928, 9.155], [7.954, 4.515, 5.75], [6.106, 6.801, 10.687], [3.749, 8.804, 8.187], [10.024, 2.492, 7.172], [2.183, 3.877, 5.619], [6.42, 3.146, 9.75], [4.959, 3.397, 7.565], [0.475, 5.945, 14.863], [9.554, 3.184, 12.331], [3.728, 3.622, 5.19], [8.817, 10.15, 5.886], [9.662, 0.844, 5.154], [1.021, 2.878, 5.024], [1.15, 9.013, 8.185], [5.276, 3.33, 12.034], [6.373, 6.573, 9.1], [2.187, 6.271, 7.677], [0.123, 4.224, 11.609], [3.937, 2.658, 12.701], [5.723, 0.973, 7.965], [9.509, 8.598, 9.716], [2.771, 10.321, 9.988], [6.803, 7.678, 8.037], [1.872, 5.429, 5.211], [10.202, 9.527, 8.669], [5.679, 7.827, 6.868], [3.855, 1.106, 12.112], [5.149, 3.364, 5.938], [10.038, 2.383, 5.544], [9.385, 9.998, 7.387], [8.171, 4.303, 7.366], [5.798, 0.552, 6.383], [4.093, 1.94, 9.634], [9.48, 3.697, 8.114], [8.848, 3.365, 5.004], [9.86, 1.706, 11.684], [4.233, 8.568, 6.673], [6.907, 9.627, 10.239], [9.147, 2.814, 9.447], [7.244, 10.468, 6.003], [8.555, 5.945, 5.234], [9.135, 7.288, 5.953], [2.578, 3.293, 12.054], [5.389, 2.39, 8.752], [8.223, 7.359, 7.312], [0.26, 7.228, 6.13], [1.817, 6.752, 6.166], [8.934, 8.699, 5.151], [9.289, 1.332, 10.212], [0.864, 0.894, 22.477], [7.512, 6.296, 17.619], [3.458, 2.644, 21.392], [10.323, 7.918, 18.817], [8.707, 6.144, 21.369], [3.586, 2.755, 19.256], [2.342, 4.393, 21.097], [6.178, 6.149, 19.164], [7.587, 4.395, 21.084], [5.165, 3.978, 15.452], [4.829, 2.648, 22.866], [7.271, 9.638, 22.902], [6.123, 0.892, 22.488], [8.758, 4.285, 17.314], [3.459, 6.146, 21.389], [7.569, 2.392, 17.415], [8.705, 9.644, 21.368], [2.016, 2.642, 22.913], [1.04, 9.476, 18.467], [0.791, 3.851, 16.814], [6.159, 0.564, 17.346], [6.124, 4.394, 22.486], [10.074, 2.644, 22.844], [0.868, 4.391, 22.479], [1.085, 1.125, 16.977], [6.912, 2.897, 15.602], [6.057, 4.938, 17.075], [4.869, 0.9, 20.907], [4.869, 7.894, 20.905], [7.272, 6.144, 22.9], [2.014, 6.144, 22.906], [4.228, 9.654, 19.292], [7.588, 7.893, 21.081], [10.116, 0.897, 20.887], [3.681, 3.83, 16.984], [8.484, 6.024, 15.481], [10.116, 7.898, 20.889], [8.931, 2.522, 19.188], [3.401, 1.02, 17.507], [6.125, 7.891, 22.484], [4.909, 4.5, 18.747], [7.272, 2.645, 22.902], [0.868, 7.895, 22.477], [6.108, 2.758, 18.79], [3.457, 9.647, 21.388], [4.828, 9.647, 22.86], [6.343, 9.276, 14.665], [2.013, 9.644, 22.91], [2.272, 9.802, 16.734], [8.833, 6.143, 19.214], [4.87, 1.067, 18.836], [6.293, 7.956, 17.36], [10.075, 6.145, 22.843], [4.828, 6.146, 22.865], [4.024, 2.702, 14.263], [4.769, 7.702, 18.792], [3.63, 6.089, 19.208], [10.269, 4.442, 18.764], [8.919, 1.0, 17.054], [9.818, 4.444, 15.508], [8.705, 2.645, 21.369], [10.131, 0.777, 18.634], [2.34, 0.896, 21.094], [10.116, 4.392, 20.891], [3.664, 10.1, 15.349], [2.343, 7.898, 21.096], [4.866, 4.399, 20.906], [1.018, 2.712, 19.081], [10.072, 9.65, 22.842], [7.587, 0.893, 21.091], [9.069, 9.649, 19.273], [5.376, 9.516, 16.251], [9.234, 8.394, 13.948], [3.1, 8.179, 12.811], [2.202, 2.607, 17.62], [3.698, 8.314, 17.134], [2.998, 6.895, 14.799], [9.732, 3.248, 13.912], [6.762, 7.059, 14.191], [8.322, -0.053, 15.004], [9.975, 7.516, 15.343], [1.819, 1.798, 8.887], [0.995, 8.593, 15.728], [4.496, 9.77, 13.351], [9.174, 7.805, 17.113], [5.044, 5.561, 14.466], [0.752, 6.144, 18.527], [9.953, 8.153, 11.812]]}, "run_times": ["melt and quench of 2 cells with the learned potential PET-MAD, 64 runs (160 atoms): 1,994 to 6,026 s each on 4 vCPUs (AMD EPYC, Intel Xeon).", "r²SCAN relaxation, 127 runs (160 atoms): 106 to 1,113 s each on 16 vCPUs (AMD EPYC, Intel Xeon).", "HSE06 single point, 4 runs (160 atoms): 590 to 739 s each on 16 vCPUs (AMD EPYC, Intel Xeon)."]}